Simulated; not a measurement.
{"what": "Modifying a surface, as before an etch: added HCl, on bare Si(111), with adatoms and rest atoms (2×2)", "coverage": "12 HCl molecules in the cell, which is 7.8 per nm², or 1 for each (1×1) cell of the unreconstructed face", "series": "The coverage changes, through 1, 3, 6, 9 and 12 in the cell.", "method": "Plane-wave PAW DFT in our DFT code, with a smooth cutoff centred on 570 eV, a Γ-centred 3×3 mesh, a dipole correction, and Gaussian smearing of 0.02 eV, extrapolated to zero. Slabs and gases were relaxed in r²SCAN+rVV10. RPBE, rev-vdW-DF2 and HSE06 are single points on the r²SCAN+rVV10 structures and lattice, and of those only rev-vdW-DF2 has dispersion. The cell keeps the untreated lattice, so a modified layer can be strained. Energies have no zero-point, thermal or spin–orbit terms, and none is a barrier. Each slab's energy had a search for lower electronic states, spin-polarised ones included (a lighter one in HSE06). Each gas is the lowest of a few shapes, in each functional's own lowest spin, which needn't be the measured ground state.", "starting_surface": "H₁₂Si₇₅, over 153.5 Å². The slab was cut from the bulk crystal, with 3 bilayers, adatoms on T4 sites and an H-capped back. The lowest bilayer and its H are held. The (2×2) pattern is a model of the real face's larger 7×7 reconstruction.", "search": "Basin hopping with short anneals, on the learned potentials PET-MAD-XS and PET-MAD-S (1.6), which have no spin, tried 20,847 structures, with the added atoms on the surface, in its bonds and beneath it. From the lowest, 200 more were tried on another learned potential. In at least one round the lowest there didn't count, as part of its layer had come off or stood too high. The lowest structures with other added elements were also tried here, first on a learned potential. The structure shown was missed by this coverage's own search, and made from the lowest with another element in the added one's place. The surface's own atoms could move, but none was added or lost. A structure didn't count if a molecule had come off (but for a hydride that hydrogen bonds hold), if two like added atoms had bonded, if one lay among the held atoms, or if it stood over 6 Å above the starting top. DFT calculated 21 of them and relaxed 19, with PET-MAD-S choosing the optimiser's steps. The lowest in this cell needn't be the real surface's form, nor one that it can reach.", "known_errors": "This kind's check against measurements passed for structures, and missed for energies and levels. In r²SCAN+rVV10, 25 bond lengths of adatoms on metals, Si and Ge were off by a mean 1.3% (0.03 Å), and the commonest site was right in all 30 layers, though for I on Ni(100) the lowest structure was a rebuilt one, and not the measured overlayer. It overbound H, O, Cl and I on metals by a mean 12% of the bond to the free atom (0.41 eV in 14 cases, against a mark of 8%), and by 28% in the four with a halogen. On those 14, rev-vdW-DF2 erred by 12% and RPBE by 5%. They take the lowest calculated coverage, which can be below the measured one. In r²SCAN+rVV10, eight changes of a work function, ionisation energy or electron affinity were off by a mean 38% (0.51 eV, against a mark of 25%), and 11 of 12 measured signs were right. The largest error was 87% (2.6 eV), for O on diamond, where the search found a rebuilt layer that the real surface needn't have. No binding energy was checked on a semiconductor. Against nine measured enthalpies of reactions among main-group gases, the bare electronic energies were off by a mean 2% (0.16 eV) in r²SCAN+rVV10, 8% in RPBE, 5% in rev-vdW-DF2 and 2% in HSE06. Against four of tungsten's fluorides, which also lack spin–orbit coupling, r²SCAN+rVV10 overbound by a mean 7% (0.9 eV). Removal energies haven't been checked against measurements, and aren't etch rates. They can jump by several eV between coverages, with how well the hole heals. Of about 1,600 whose remaining atoms another calculation also reached, a fifth were over 10% lower with the rest in its lowest known form. RPBE's removal energies can be far below the others'. In one test each on Si, TiN and HfO₂, relaxing the slabs in RPBE at its own volume raised them by 1, 5 and 19% (up to 0.65 eV), which closed under a fifth of that difference. A second search, twice as hard and from another seed, ended over 0.05 eV a cell above or below the first in 3 of 78 plain overlayers, and in 33 of 76 rebuilt layers. Those 33 differed by a median 3% of the mean reaction energy (0.04 eV), and four by over 10%. On the same structures and one k-point, VASP differed from our DFT code by a mean 0.7% in both 173 reaction energies (0.01 eV) and 100 removal energies (0.03 eV). Lower structures can still have been missed. A rebuilt layer's shift of levels depends on the structure that its search ended in, which all the methods share. In 76 such layers a second search moved it by a mean 22% (0.24 eV) in r²SCAN+rVV10, and by up to 2 eV, with a change of sign. It moved 78 plain overlayers' shifts by a mean 4%, and seven of those by 0.05 to 0.5 eV.", "lowest_structure_in_r²SCAN+rVV10": "Back bonds broken in the cell: 12. Added atoms that lie beneath a neighbour: 0. Atoms other than H, N, O, S and halogens that lie over 1.2 Å from the starting places that they best match: 4 Si (up to 5.2 Å; 2 lifted by over 1.5 Å, and at most 3.6). Still whole: 0 of the 12 HCl.", "reaction_energies_eV (negative is downhill)": [{"reaction": "HCl(g) → HCl(surface, split or whole)", "mean_from_the_starting_surface": {"r²SCAN+rVV10": -1.86, "RPBE": -1.3, "rev-vdW-DF2": -1.71, "HSE06": -1.66}, "methods_on_its_sign": "they agree", "mean_from_9_to_12_in_the_cell": {"r²SCAN+rVV10": -0.47, "RPBE": 0.04, "rev-vdW-DF2": -0.42, "HSE06": -0.17}}], "taking_off_an_atom": {"about": "The energy to take one atom of the surface into the gas, alone or with ligands from within 5 Å. PET-MAD-S ranked up to 12 unlike atoms that have enough within that reach, mostly with only their own and the nearest others, and DFT relaxed what the easiest of those left behind. That had no further search, so each value is an upper bound on its reaction's energy in this cell. A lone atom was taken from a modified site. Bonds and moves are net changes, since a like atom can drop into the hole. Only these products were tried.", "from_this_surface": [{"leaves_as": "SiCl₃(g)", "its_unpaired_electrons_in_r²SCAN+rVV10": 1, "energy_eV": {"r²SCAN+rVV10": 2.67, "RPBE": 1.55, "rev-vdW-DF2": 2.66, "HSE06": 2.14}, "methods_on_the_sign": "they agree", "bonds_cut": {"Si–Si": 1}, "its_ligands": "It had 3 of its 3 ligands already.", "atoms_tried": 12, "largest_move_of_the_rest_Å": 1.61}, {"leaves_as": "SiCl₂(g)", "its_unpaired_electrons_in_r²SCAN+rVV10": 0, "energy_eV": {"r²SCAN+rVV10": 1.74, "RPBE": 0.4, "rev-vdW-DF2": 1.42, "HSE06": 1.06}, "methods_on_the_sign": "they agree", "bonds_cut": {"Si–Si": 1, "Si–H": 1}, "net_bonds_gained_by_the_rest": {"Si–H": 1}, "its_ligands": "It had 2 of its 2 ligands already.", "atoms_tried": 12, "largest_move_of_the_rest_Å": 2.15}, {"leaves_as": "SiCl₄(g)", "its_unpaired_electrons_in_r²SCAN+rVV10": 0, "energy_eV": {"r²SCAN+rVV10": 1.4, "RPBE": 0.05, "rev-vdW-DF2": 1.39, "HSE06": 0.63}, "methods_on_the_sign": "they agree", "bonds_cut": {"Si–Si": 1, "Si–Cl": 1}, "net_bonds_gained_by_the_rest": {"Si–Si": 1}, "its_ligands": "It had 3 of its 4 ligands, and took 1 from other atoms.", "atoms_tried": 11, "largest_move_of_the_rest_Å": 3.18}], "from_the_starting_surface": [{"leaves_as": "Si(g)", "its_unpaired_electrons_in_r²SCAN+rVV10": 2, "energy_eV": {"r²SCAN+rVV10": 5.23, "RPBE": 4.85, "rev-vdW-DF2": 5.2, "HSE06": 5.11}, "methods_on_the_sign": "they agree", "bonds_cut": {"Si–Si": 4}, "atoms_tried": 5, "largest_move_of_the_rest_Å": 0.53}]}, "the_modified_layer": {"about": "All in r²SCAN+rVV10, as means over each group. For the surface's own atoms, two numbers are the values before and after the modification. Bonds are judged by distance. A back bond joins two of the starting surface's atoms, other than H and terminal groups, and counts as broken once it's 25% longer or another atom has gone into it. ICOHP (more negative for a stronger covalent bond, and not a bond energy) and the bond order ICOBI come from our DFT code's own, still provisional projection, and compare only between bonds of the same elements. Bader's charges are left out where their basins are in doubt. Löwdin's depend on the projection, and show only trends.", "added_atoms": [{"atoms": "12 Cl, bonded to 1 Si", "height_over_those_Å": 1.01, "Bader_charge_e": -0.76, "Löwdin_charge_e": -0.21, "Cl–Si": {"length_Å": 2.053, "ICOHP_eV": -7.21, "ICOBI": 0.89}}, {"atoms": "12 H, bonded to 1 Si", "height_over_those_Å": 0.94, "Bader_charge_e": -0.65, "Löwdin_charge_e": -0.05, "H–Si": {"length_Å": 1.484, "ICOHP_eV": -6.08, "ICOBI": 0.92}}], "lowest_and_highest_added_atom_over_the_starting_top_Å": [-2.85, 3.58], "mean_distance_to_the_nearest_like_added_atom_Å": {"H": 2.51, "Cl": 3.35}, "the_surface's_atoms": [{"atoms": "2 Si, bonded to 1 Cl of the added atoms", "rise_Å": 0.04, "Bader_charge_e": [-0.13, 0.59], "change_of_Löwdin_charge_e": 0.31, "back_bonds_an_atom": {"before": 4.0, "kept": 3.0, "broken": 1.0}, "kept_back_bonds": {"to": "Si", "length_Å": [2.398, 2.339], "ICOHP_eV": [-5.02, -5.59], "ICOBI": [0.873, 0.907]}}, {"atoms": "1 Si, bonded to 2 Cl and 1 H of the added atoms", "rise_Å": 1.24, "Bader_charge_e": [0.13, 2.14], "change_of_Löwdin_charge_e": 0.65, "back_bonds_an_atom": {"before": 4.0, "kept": 1.0, "broken": 3.0}, "kept_back_bonds": {"to": "Si", "length_Å": [2.472, 2.376], "ICOHP_eV": [-4.27, -5.39], "ICOBI": [0.851, 0.88]}}, {"atoms": "1 lifted Si, bonded to 2 Cl and 1 H of the added atoms", "rise_Å": 3.63, "Bader_charge_e": [-0.49, 2.07], "change_of_Löwdin_charge_e": 0.72, "back_bonds_an_atom": {"before": 5.0, "kept": 1.0, "broken": 4.0}, "kept_back_bonds": {"to": "Si", "length_Å": [2.389, 2.368], "ICOHP_eV": [-4.46, -5.36], "ICOBI": [0.807, 0.886]}}, {"atoms": "1 Si, bonded to 3 Cl of the added atoms", "rise_Å": 1.16, "Bader_charge_e": [0.13, 2.0], "change_of_Löwdin_charge_e": 0.77, "back_bonds_an_atom": {"before": 4.0, "kept": 1.0, "broken": 3.0}, "kept_back_bonds": {"to": "Si", "length_Å": [2.471, 2.352], "ICOHP_eV": [-4.28, -5.54], "ICOBI": [0.852, 0.862]}}, {"atoms": "1 lifted Si, bonded to 3 Cl of the added atoms", "rise_Å": 3.45, "Bader_charge_e": [-0.13, 2.02], "change_of_Löwdin_charge_e": 0.85, "back_bonds_an_atom": {"before": 4.0, "kept": 1.0, "broken": 3.0}, "kept_back_bonds": {"to": "Si", "length_Å": [2.471, 2.366], "ICOHP_eV": [-4.27, -5.43], "ICOBI": [0.851, 0.864]}}, {"atoms": "10 Si, bonded to 1 H of the added atoms", "rise_Å": -0.11, "Bader_charge_e": [0.09, null], "change_of_Löwdin_charge_e": 0.14, "back_bonds_an_atom": {"before": 3.7, "kept": 3.0, "broken": 0.7}, "kept_back_bonds": {"to": "Si", "length_Å": [2.386, 2.346], "ICOHP_eV": [-5.19, -5.57], "ICOBI": [0.91, 0.933]}}], "broken_back_bonds_in_the_cell": 12}, "levels_eV": {"about": "The edges are the highest filled and lowest empty levels on the mesh, from the vacuum over the top face. The whole slab's are often states of its untreated back, so the upper half's take only levels with a third or more of their weight above about the starting slab's middle, and can jump by 1 eV or more as a level crosses that share. They are a thin slab's, which may be surface states, and aren't the bulk's ionisation energy or electron affinity.", "edges": {"r²SCAN+rVV10": {"before": {"whole_slab": [-5.07, -4.35], "upper_half": [-5.07, -4.35]}, "after": {"whole_slab": [-5.84, -4.48], "upper_half": [-5.84, -4.48]}}, "HSE06": {"before": {"whole_slab": [-5.21, -4.15], "upper_half": [-5.21, -4.15]}, "after": {"whole_slab": [-6.14, -4.36], "upper_half": [-6.14, -4.36]}}}, "rise_of_the_vacuum_level_over_the_held_atoms'_potential": {"r²SCAN+rVV10": 0.63, "RPBE": 0.66, "rev-vdW-DF2": 0.67, "HSE06": 0.77}}, "other_structures": {"others_that_r²SCAN+rVV10_relaxed_to_within_0.01_to_0.2_eV_a_cell": 6}, "structure": {"about": "Relaxed in r²SCAN+rVV10, in Cartesian Å, and without its 36 deepest atoms.", "cell": [[13.315, 0.0, 0.0], [-6.657, 11.531, 0.0], [0.0, 0.0, 29.0]], "added": ["Cl 4.05 11.05 15.31", "Cl 11.05 2.72 14.48", "Cl 7.83 1.58 14.14", "Cl 1.14 9.74 13.94", "Cl 0.17 0.57 13.94", "Cl 8.83 6.15 13.92", "Cl 2.38 5.59 13.90", "Cl 3.38 2.41 13.70", "Cl -3.32 9.22 13.69", "H 0.70 3.37 13.41", "Cl 6.77 8.65 13.23", "H -0.75 11.52 12.81", "Cl 5.56 5.45 12.56", "Cl -1.14 5.85 12.55", "H 2.17 7.68 12.04", "H 8.90 3.83 12.04", "H -4.38 11.53 12.04", "H -0.75 2.81 12.03", "H 5.57 2.08 11.97", "H -1.10 9.47 11.96", "H 4.93 10.55 11.46", "H 4.97 8.85 10.32", "H 6.47 9.79 10.24", "H 4.44 11.50 8.88"], "others": ["Si 11.44 0.80 13.90", "Si 2.04 3.80 12.97", "Si 0.71 11.50 12.96", "Si 8.65 7.90 12.89", "Si 10.90 0.33 11.65", "Si 8.62 0.07 10.95", "Si -1.09 2.10 10.77", "Si 2.17 3.85 10.60", "Si 2.15 7.67 10.56", "Si -4.45 7.71 10.55", "Si 8.86 3.87 10.55", "Si 2.28 0.04 10.55", "Si 5.52 5.72 10.50", "Si 5.55 1.99 10.49", "Si -1.09 9.59 10.49", "Si -1.16 5.77 10.47", "Si 1.07 1.90 9.81", "Si 1.16 9.65 9.81", "Si 4.35 7.62 9.79", "Si 7.77 1.95 9.79", "Si 4.48 0.03 9.78", "Si 7.75 5.78 9.78", "Si 1.07 5.76 9.77", "Si -5.45 9.67 9.74", "Si 11.05 3.84 9.74", "Si -2.24 7.70 9.73", "Si 4.37 3.84 9.73", "Si 1.10 1.92 7.45", "Si 1.13 9.64 7.44", "Si 4.44 7.68 7.43", "Si 7.78 1.91 7.43", "Si 4.45 0.01 7.43", "Si 7.77 5.77 7.42", "Si 1.11 5.77 7.42", "Si -5.53 9.61 7.40", "Si 11.09 3.84 7.40", "Si -2.23 7.68 7.39", "Si 4.42 3.84 7.39", "Si 4.45 11.52 7.38", "Si 0.01 7.70 6.65", "Si 6.66 3.84 6.64", "Si 6.66 7.69 6.64", "Si 6.66 0.00 6.63", "Si 3.32 1.91 6.63", "Si 0.00 3.84 6.63", "Si 0.01 0.00 6.63", "Si 3.33 9.59 6.63", "Si 9.99 1.92 6.63", "Si -3.32 9.62 6.62", "Si 3.32 5.77 6.62", "Si 9.98 5.76 6.62"]}, "run_times": ["r²SCAN+rVV10 relaxation of the starting surface in our DFT code, with other functionals' single points (87 atoms): 509 s on 16 vCPUs (AMD EPYC).", "r²SCAN+rVV10 relaxations of a gas in our DFT code, with other functionals' single points, 5 runs (1 to 5 atoms): 71 to 470 s each on 8 vCPUs (AMD EPYC).", "r²SCAN+rVV10 relaxations with the treatment undone, in our DFT code (87 atoms): 365 s on 16 vCPUs (AMD EPYC 9755).", "r²SCAN+rVV10 relaxations of the surfaces that products leave behind, in our DFT code, with other functionals' single points, 2 runs (86 to 107 atoms): 1,273 to 5,945 s each on 16 vCPUs (AMD EPYC, AMD EPYC 9755).", "HSE06 single points in our DFT code, from r²SCAN+rVV10's states, 2 runs (87 to 111 atoms): 68 to 148 s each on one H100.", "basin hopping on the learned potentials PET-MAD-XS and PET-MAD-S (1.6), 2 runs (111 atoms): 2,477 to 3,820 s each on 16 vCPUs (AMD EPYC).", "random changes to structures, with no calculation: 8 s on 4 vCPUs (Intel Xeon).", "relaxations with a learned potential, and not DFT, 4 runs (111 atoms): 1 to 17 s each on one shared H100.", "r²SCAN+rVV10 relaxations of a coverage's candidates in our DFT code, with other functionals' single points, 2 runs (111 atoms): 1,146 to 4,828 s each on 16 vCPUs (AMD EPYC 9755, Intel Xeon).", "a look for atoms to remove, on the learned potential PET-MAD-S (1.6): 118 s on 16 vCPUs (Intel Xeon)."]}